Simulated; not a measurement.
{"formula": "Ac2NI2Cl", "space_group": "Ibam", "property": "refractive index and optical absorption", "method": {"name": "r²SCAN+rVV10 by independent particles, moved to HSE06's gap, without excitons, local fields, phonons or spin–orbit coupling", "program": "dft", "known_error": "In our tests on 54 crystals with direct gaps over 1.2 eV, it missed the refractive index measured below the gap by 3% on average, while Abbe numbers were about a quarter too high, and absorption near the edge was often only half the measured."}, "notes": ["If p, d or f levels of I form a band edge, spin–orbit coupling mixes them, which can brighten a weak or forbidden transition, though not one that parity forbids, and can shrink the spread between polarisations.", "The onsets share the error of HSE06's gap. In our tests on 150 semiconductors to which it gave 1 to 4 eV, HSE06 missed the measured gap by 0.3 eV on average, and was up to about 1 eV too narrow in ionic ones.", "The remaining notes are on the crystal's structure and ground state.", "The gap of a halide in r²SCAN+rVV10 is typically 25 to 35% too narrow, by our tests.", "With spin–orbit coupling a gap in r²SCAN+rVV10 is usually too narrow, so it needn't be nearer the real one than the gap without."], "caution": "Some of these results are doubtful; see the notes after them.", "values": {"refractive_index_at_long_wavelengths": 2.21, "electronic_permittivity": 4.9, "refractive_index_at_589_nm": 2.29, "refractive_index_at_589_nm_by_polarisation": {"along a": 2.27, "along b": 2.28, "along c": 2.32}, "birefringence_at_long_wavelengths": 0.041, "birefringence_at_589_nm": 0.047, "abbe_number": 22, "onset_of_direct_absorption_at_1_per_μm_eV": 4.39, "onset_above_band_gap_eV": 0.78, "onset_of_direct_absorption_at_10_per_μm_eV": 4.78, "direct_absorption_at_589_nm_per_μm": 0, "efficiency_of_an_ideal_solar_cell_0.5_μm_thick_by_direct_absorption_percent": 0.0}, "structure": {"cell": {"a": 6.93, "b": 16.162, "c": 6.505}, "sites": [["Ac", "8j", 0.183, 0.0842, 0], ["N", "4a", 0, 0, 0.25], ["I", "8j", 0.2549, 0.8163, 0], ["Cl", "4b", 0.5, 0, 0.25]], "relaxed_in": "r²SCAN+rVV10", "starting_structure": "a calculated one from the Alexandria database"}, "ground_state": {"method": "r²SCAN+rVV10", "program": "dft", "energy_above_hull_meV_per_atom": 0, "magnetic_order": "none"}, "notes_on_the_results": {"notes": ["Every transition is moved up by 0.57 eV, which makes the least direct gap 3.61 eV, as in HSE06. That is also its band gap.", "The transition across r²SCAN+rVV10's least direct gap, at Γ, is forbidden or nearly so: its Kane energy 2|p|²/m is under 0.01 eV. The first transition at that point whose mean Kane energy is 1 eV or more lies 1.14 eV higher.", "Direct absorption that is under 1 per μm, but can still matter in a thick piece, begins at the least direct gap of 3.61 eV.", "Some polarisation reaches 1 per μm at 4.29 eV, and at 4.53 eV all of them do, a spread of 0.23 eV. By axis, it is first reached at 4.29 eV along a, 4.31 eV along b and 4.53 eV along c.", "Up to 11 eV, the mean ε₂, smoothed by 0.1 eV, has a peak of 9.7 at 6.5 eV.", "Spin–orbit coupling, which is left out, narrows the least direct gap by 0.19 eV, and may move the onsets by as much."]}, "run_times": {"this_property": ["HSE06 single point with band energies (12 atoms, 16 k-points, bands at 4 k-points): 23 s on 32 vCPUs (Intel Xeon).", "r²SCAN+rVV10 single point with independent-particle optics, 2 runs (12 atoms, 48 k-points): 1.7 min (1 k-point for the optics, 75 empty bands) and 17 min (112 empty bands, k·p interpolation between the k-points) on 4 vCPUs (Intel Xeon).", "Together these used 87 vCPU-minutes."]}}